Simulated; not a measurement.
{"formula": "Mn3Ge", "space_group": "Pmmn", "property": "magnetic moments under pressure", "method": {"name": "r²SCAN, from cells of slightly less and more volume with the shape and atoms relaxed, at 0 K", "program": "dft", "known_error": "In our tests of r²SCAN on three strongly magnetic metals, the net moment's fall with pressure was within 12% of the measured one in two of them, but three times too small in YFe₂, and in 29 crystals whose d ln m/d ln V was 1 or more, another meta-GGA found no magnetic order in half, and typically differed by a factor of two in the rest."}, "notes": ["r²SCAN can give V, Cr or Mn moments that are too large, or that the real metal lacks, and may then make it far too soft. In one test, on ten metals in which a third or more of the atoms were of those elements and had at least 1 μB, three bulk moduli were 24 to 43% below the measured ones, and the rest within 18%.", "The remaining notes are on the crystal's structure and ground state.", "r²SCAN can give a metal moments that are too large, or that the real one lacks, and can choose the wrong order.", "r²SCAN's large moments on Mn made several metals' volumes over 5% too large in our tests."], "caution": "The crystal's structure or ground state is in some doubt; see the notes after the results.", "structure": {"origin_choice": 2, "cell": {"a": 4.453, "b": 5.31, "c": 4.614}, "sites": [["Mn", "2a", 0.25, 0.25, 0.174], ["Mn", "4e", 0.25, 0.5011, 0.6777], ["Ge", "2b", 0.25, 0.75, 0.186]], "relaxed_in": "r²SCAN", "starting_structure": "a guess, made by putting other elements into a known structure and scaling its cell"}, "values": {"log_moment_slope_with_log_volume": 1.18, "hydrostatic_bulk_modulus_GPa": 70.7}, "measured": ["Measured on Mn3Ge (hexagonal kagome, antiferromagnetic, P63/mmc): bulk modulus 65.9 GPa (single crystal, 300 K, resonant ultrasound spectroscopy).", "Measured on Mn3Ge (hexagonal, P63/mmc): bulk modulus 66 GPa (resonant ultrasound spectroscopy)."], "ground_state": {"method": "r²SCAN", "program": "dft", "energy_above_hull_meV_per_atom": 24, "magnetic_order": "ferrimagnetic"}, "notes_on_the_results": {"notes": ["With 2% less and more volume (steps of 0.02 in ln V), and the shape and atoms relaxed, in the same magnetic order, the pressure changes by +1.56 and −1.27 GPa, which is a bulk modulus of 70.7 GPa. Each 1% of volume changes a by 0.31%, b by 0.35% and c by 0.34%.", "The integral of the spin density's size, which is 2.67 μB per atom, changes by −2.32% when squeezed and by +2.40% when stretched, so d ln m/d ln V is 1.18. The net moment changes by −0.116 and +0.127 μB per formula unit.", "The remaining notes are on the crystal's structure and ground state.", "Another structure of this formula, one from our own calculations in space group I4/mmm, lies 17 meV per atom below the crystal."]}, "run_times": {"this_property": ["r²SCAN relaxation in a fixed cell, 8 runs (8 atoms, 784 k-points, spin-polarised): from 18 s (2 steps) to 34 s (3 steps) on 16 vCPUs (AMD EPYC), summing to 4.0 min."]}}